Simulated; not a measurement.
{"formula": "Rb2PbSeS2", "space_group": "P-1", "property": "electric field gradients and quadrupole couplings", "method": {"name": "r²SCAN+rVV10", "program": "dft", "known_error": "In our tests on 74 crystals, 83 quadrupole couplings of various elements lay typically 10% from the measured ones, and within 25% four times in five, though small ones can be far off."}, "notes": ["The gradients are for atoms at rest. Vzz is the tensor's principal value of largest size. A coupling is the size of eQVzz/h, for the isotope's tabulated quadrupole moment Q (Stone, IAEA, INDC(NDS)-0833, 2021). A site's number counts its element's sites in the structure's order.", "Spin–orbit coupling is left out, which can move the gradients at and beside Pb. In our tests it moved some heavy elements' by next to nothing, and Bi's in Bi₂Se₃ by over half.", "We haven't compared a gradient at Pb with measurement, so the known error doesn't cover it."], "caution": "Some of these results are doubtful; see the notes after them.", "values": {"sites": {"Rb1": {"Vzz_1e21_V_per_m2": 2.24, "asymmetry": 0.74, "Vzz_axis": "at 43° to its shortest bond (to Se)", "isotope": "87Rb", "quadrupole_coupling_size_MHz": 7.22, "highest_NQR_line_MHz": 3.92}, "Rb2": {"Vzz_1e21_V_per_m2": -2.74, "asymmetry": 0.82, "Vzz_axis": "at 68° to its shortest bond (to S)", "isotope": "87Rb", "quadrupole_coupling_size_MHz": 8.85, "highest_NQR_line_MHz": 4.9}, "Pb": {"Vzz_1e21_V_per_m2": -29.0, "asymmetry": 0.98}, "Se": {"Vzz_1e21_V_per_m2": 48.1, "asymmetry": 0.07}, "S1": {"Vzz_1e21_V_per_m2": -14.4, "asymmetry": 0.4, "isotope": "33S", "quadrupole_coupling_size_MHz": 24.1, "highest_NQR_line_MHz": 12.4}, "S2": {"Vzz_1e21_V_per_m2": 20.4, "asymmetry": 0.07, "isotope": "33S", "quadrupole_coupling_size_MHz": 34.3, "highest_NQR_line_MHz": 17.2}}}, "structure": {"cell": {"a": 6.998, "b": 7.841, "c": 8.567, "alpha": 74.84, "beta": 72.89, "gamma": 67.63}, "sites": [["Rb", "2i", 0.0874, 0.1879, 0.1376], ["Rb", "2i", 0.3756, 0.5285, 0.3015], ["Pb", "2i", 0.3556, 0.064, 0.696], ["Se", "2i", 0.1386, 0.4037, 0.7212], ["S", "2i", 0.2776, 0.9349, 0.4794], ["S", "2i", 0.3788, 0.8155, 0.9365]], "relaxed_in": "r²SCAN+rVV10", "starting_structure": "a calculated one from the Open Quantum Materials Database"}, "ground_state": {"method": "r²SCAN+rVV10", "program": "dft", "energy_above_hull_meV_per_atom": 74, "magnetic_order": "none"}, "notes_on_the_results": {"notes": ["Where the asymmetry is near 1, Vzz's sign and axis say little.", "The remaining notes are on the crystal's structure and ground state.", "Spin–orbit coupling narrows the gap in r²SCAN+rVV10 little, if at all. In our tests on such compounds of Pb, Bi or Po, that gap was typically 20 to 30% narrower than HSE06's, which may itself be too wide."]}, "run_times": {"this_property": ["r²SCAN+rVV10 single point with electric field gradients (12 atoms, 100 k-points): 24 s on 16 vCPUs (Intel Xeon)."]}}